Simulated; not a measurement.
{"formula": "La2Ni2ZnGa3", "space_group": "Cmmm", "property": "relaxed structure and formation energy", "method": {"name": "r²SCAN", "program": "dft", "known_error": "On alloys and other crystals with few anions or none in our tests, it missed measured formation enthalpies by 0.05 eV per atom and volumes by 1.5% on average. Its competing phases and elements may have used any of our builds. Put on one zero, their energies agreed within 0.13 meV per atom in nine of ten, but about one magnetic run in fifty ended in another state."}, "notes": ["A learned potential took the relaxation's first steps, and DFT finished it. No distortion of lower symmetry was looked for, except any that an order of spins or orbitals brings, so the crystal may be unstable against one.", "The hull is built from a list of measured and predicted phases of these elements, in the same method. Most of those were relaxed by a learned potential and then loosely by DFT, which in a few left the potential's cell as it was.", "In our tests the cohesive energies of 22 transition metals missed by 0.4 eV per atom on average, and a compound carries its elements' errors in proportion.", "The states at the Fermi level are averaged over about 0.1 eV.", "A label such as Ga1 counts that element's sites, in the structure's order.", "Our list of phases has no other structure of this formula, so none was compared."], "values": {"formation_energy_eV_per_atom": -0.606, "energy_above_hull_meV_per_atom": 7, "cohesive_energy_eV_per_atom": 4.0, "band_gap_eV": 0.0, "states_at_fermi_level_per_eV_per_atom": 0.68, "unenhanced_sommerfeld_coefficient_mJ_per_K2_per_mol_of_atoms": 1.61, "density_g_per_cm3": 7.06, "volume_Å3_per_atom": 19.7, "magnetic_order": "none", "dimensions_of_bonding": 3, "is_polar": false, "nearest_neighbours_Å": {"Ni–Ga": 2.42, "Ni–Zn": 2.46, "La–Ga": 3.23}, "neighbours": {"La": "8 Ga (4 at 3.23, 2 at 3.26 and 2 at 3.36 Å), 2 Zn at 3.25 Å and 4 Ni at 3.25 Å", "Ni": "3 Ga (1 at 2.42 and 2 at 2.45 Å), 1 Ni at 2.45 Å, 2 Zn at 2.46 Å and 4 La at 3.25 Å", "Zn": "4 Ni at 2.46 Å, 4 Ga at 3.01 Å and 4 La at 3.25 Å", "Ga1": "4 Ni at 2.45 Å, 4 Zn at 3.01 Å and 4 La at 3.26 Å", "Ga2": "1 Ni at 2.42 Å, 2 Ga at 2.57 Å and 6 La (4 at 3.23 and 2 at 3.36 Å)"}, "lowest_mixture_of_other_formulas": [{"formula": "LaGa2", "space_group": "P6/mmm", "share_of_atoms": 0.375, "formation_energy_eV_per_atom": -0.819, "structure_is_from": "the Materials Project"}, {"formula": "LaNi3Zn2", "space_group": "P6/mmm", "share_of_atoms": 0.375, "formation_energy_eV_per_atom": -0.365, "structure_is_by_analogy": true}, {"formula": "LaNiGa2", "space_group": "Cmmm", "share_of_atoms": 0.25, "formation_energy_eV_per_atom": -0.672, "structure_is_from": "the Materials Project"}], "energy_above_that_mixture_meV_per_atom": 7}, "structure": {"cell": {"a": 4.269, "b": 17.435, "c": 4.235}, "sites": [["La", "4i", 0, 0.3584, 0], ["Ni", "4j", 0, 0.0702, 0.5], ["Zn", "2c", 0.5, 0, 0.5], ["Ga", "2a", 0, 0, 0], ["Ga", "4j", 0, 0.2091, 0.5]], "relaxed_in": "r²SCAN", "before_relaxation": {"source": "a calculated one, made by putting other elements into a structure from the Materials Project or the Crystallography Open Database and relaxing it with the learned potential PET-OMat", "space_group": "Cmmm", "cell": {"a": 4.313, "b": 17.571, "c": 4.216}, "sites": [["La", "4i", 0, 0.3593, 0], ["Ni", "4j", 0, 0.0713, 0.5], ["Zn", "2c", 0.5, 0, 0.5], ["Ga", "2a", 0, 0, 0], ["Ga", "4j", 0, 0.2089, 0.5]]}}, "notes_on_the_results": {"notes": ["The formation energy is relative to double hcp La, ferromagnetic fcc Ni, hcp Zn and α-Ga.", "No lower state came from starting with parallel or opposed spins."]}, "run_times": {"relaxation_and_ground_state": ["r²SCAN single point, 9 runs (8 atoms): from 10 s (196 k-points, light settings) to 27 s (196 k-points, spin-polarised, light settings) on 4 vCPUs (AMD EPYC), summing to 2.5 min.", "r²SCAN single point, 4 runs (16 atoms, spin-polarised, light settings): from 11 s (98 k-points) to 14 s (120 k-points) on 16 vCPUs (AMD EPYC), summing to 51 s.", "r²SCAN relaxation, 2 runs (8 atoms): 10 s (280 k-points, 5 steps) and 15 s (512 k-points, 4 steps) on 16 vCPUs (AMD EPYC).", "r²SCAN single point with band energies (8 atoms, 270 k-points, bands at 254 k-points): 9 s on 16 vCPUs (AMD EPYC).", "Together these used 33 vCPU-minutes."]}}